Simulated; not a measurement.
{"formula": "Ag2Be2F7", "space_group": "C2/m", "property": "electric field gradients and quadrupole couplings", "method": {"name": "r²SCAN", "program": "dft", "known_error": "In our tests on 74 crystals, none a known magnet or with a U, 83 quadrupole couplings lay typically 10% from the measured ones, but small ones can be far off, and in four salts with nearly degenerate d orbitals Fe's Mössbauer splittings were mostly 1.6 to 3 times too large."}, "notes": ["The gradients are for atoms at rest. Vzz is the tensor's principal value of largest size. A coupling is the size of eQVzz/h, for the isotope's tabulated quadrupole moment Q (Stone, IAEA, INDC(NDS)-0833, 2021). A site's number counts its element's sites in the structure's order.", "The gradients are those of the magnetic state, whose order, uneven filling of the orbitals or slight distortion can give a site a gradient or an asymmetry that the structure's symmetry forbids. Where it makes a site's atoms differ, the largest is given. An NQR line leaves out the hyperfine field of that order, which would split it.", "The remaining notes are on the crystal's structure and ground state.", "r²SCAN can choose the wrong magnetic order, or give one to a crystal that really has none."], "caution": "Some of these results are doubtful; see the notes after them.", "structure": {"cell": {"a": 7.134, "b": 9.136, "c": 4.452, "beta": 104.9}, "sites": [["Ag", "4g", 0, 0.3008, 0], ["Be", "4i", 0.2007, 0, 0.4195], ["F", "2c", 0, 0, 0.5], ["F", "4i", 0.3636, 0, 0.731], ["F", "8j", 0.2206, 0.1399, 0.238]], "relaxed_in": "r²SCAN", "starting_structure": "a calculated one from the Alexandria database"}, "values": {"sites": {"Ag": {"Vzz_1e21_V_per_m2": -9.03, "asymmetry": 0.44}, "Be": {"Vzz_1e21_V_per_m2": 0.158, "asymmetry": 0.76, "Vzz_axis": "along a", "isotope": "9Be", "quadrupole_coupling_size_MHz": 0.201, "highest_NQR_line_MHz": 0.11}, "F1": {"Vzz_1e21_V_per_m2": 10.9, "asymmetry": 0.04}, "F2": {"Vzz_1e21_V_per_m2": -8.97, "asymmetry": 0.31}, "F3": {"Vzz_1e21_V_per_m2": 7.41, "asymmetry": 0.9}}}, "ground_state": {"method": "r²SCAN", "program": "dft", "energy_above_hull_meV_per_atom": 13, "magnetic_order": "antiferromagnetic"}, "notes_on_the_results": {"notes": ["Where the asymmetry is near 1, Vzz's sign and axis say little.", "The remaining notes are on the crystal's structure and ground state.", "Without a U, the gap in r²SCAN of a compound with moments on an open d shell can be several times too narrow."]}, "run_times": {"this_property": ["r²SCAN single point with electric field gradients (22 atoms, 144 k-points, spin-polarised): 17 s on 16 vCPUs (Intel Xeon)."]}}